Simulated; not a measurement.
{"formula": "TaCo2Pd", "space_group": "P4/mmm", "property": "plasma frequency and Fermi velocity", "method": {"name": "r²SCAN", "program": "The DFT code and BoltzTraP2 26.3.1", "known_error": "In our tests on 28 metals, its plasma frequencies missed the measured ones by 13% in the median and were mostly too high, most of all in the magnets Fe and FeSn, at 1.7 and 2.6 times the measured."}, "notes": ["BoltzTraP2 interpolated the bands from 343 irreducible k-points. The sums over the Fermi surface are at 300 K, without spin–orbit coupling. The plasma frequency is Drude's, unscreened. All electrons are taken to have one mean free path λ, which isn't calculated. Correlations that make electrons heavier are left out.", "These are the figures of the magnetic order that is given, and can change much with that order.", "The remaining notes are on the crystal's structure and ground state.", "r²SCAN puts the magnetic metals Cr, Fe and Co too low in energy beside many of their compounds, so one that has been made can seem unstable, most of all where that element is among its competing phases.", "r²SCAN can give a metal moments that are too large, or that the real one lacks, and can choose the wrong order."], "structure": {"cell": {"a": 3.807, "c": 3.58}, "sites": [["Ta", "1a", 0, 0, 0], ["Co", "2e", 0, 0.5, 0.5], ["Pd", "1c", 0.5, 0.5, 0]], "relaxed_in": "r²SCAN", "starting_structure": "a calculated one from the Alexandria database"}, "values": {"plasma_frequency_eV": 3.32, "rms_fermi_velocity_1e5_m_per_s": 4.72, "resistivity_times_mean_free_path_1e-16_ohm_m2": 24.0, "lowest_plasma_frequency_eV": 3.13, "highest_plasma_frequency_eV": 3.41, "resistivity_times_mean_free_path_along_best_axis_1e-16_ohm_m2": 23.3, "resistivity_times_mean_free_path_along_worst_axis_1e-16_ohm_m2": 25.3, "spin_polarisation_of_current_percent": -37}, "ground_state": {"method": "r²SCAN", "program": "dft", "energy_above_hull_meV_per_atom": 87, "magnetic_order": "ferromagnetic"}, "notes_on_the_results": {"notes": ["The plasma frequency is 3.41 eV in the ab plane and 3.13 along c, with a root mean square of 3.32.", "The resistivity times λ is 23.3 × 10⁻¹⁶ Ω m² in the ab plane and 25.3 along c, with a harmonic mean of 24.0.", "The mean plasma frequency is 1.87 eV for the majority spin and 2.75 eV for the minority spin, which add in squares. In these sums the two spins have 0.02 and 0.23 states per eV and atom, with root-mean-square velocities of 9.37 and 4.07 × 10⁵ m/s. With one relaxation time, the current's spin polarisation is 37%, in favour of the minority spin."]}, "run_times": {"this_property": ["r²SCAN single point with band energies, 3 runs (4 atoms, 4,056 k-points, spin-polarised): from 11 s (bands at 140 k-points) to 19 s (bands at 320 k-points) on 16 vCPUs (Intel Xeon), summing to 45 s.", "BoltzTraP2, band interpolation and Boltzmann transport, 2 runs (4 atoms, 9 bands): 12 s (140 irreducible k-points) and 13 s (343 irreducible k-points) on 4 vCPUs (AMD EPYC).", "Together these used 14 vCPU-minutes."]}}